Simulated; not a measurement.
{"formula": "MgRu2O8", "space_group": "P1", "property": "phonon spectrum", "method": {"name": "harmonic phonons by finite displacements in r²SCAN+rVV10", "program": "The DFT code for the forces and phonopy 4.13 for the interpolation, with our own scripts for the force constants and sums", "known_error": "In our tests of r²SCAN on magnetic insulators, mostly with a U, the highest optical frequency at Γ, without any longitudinal shift, was typically 1% from the measured one and at worst 35% (17 crystals), and the entropy, which lacks the spins' part, up to 22% too low (4)."}, "notes": ["The force constants are from frozen waves at 8 distinct wavevectors, on a superlattice that is at least 10 Å across.", "The k-mesh stands for a supercell 44 Å across, and not the 48 or more that we aim at in a metal, to keep within our limits on one calculation's memory and time. The softest waves were calculated again with more k-points.", "The band gap in r²SCAN+rVV10 is too small for Born charges, so the LO–TO splitting is left out near Γ, and the top of each band of modes may be too low. So may the highest frequency, and any gap between the bands may be too wide or not be real.", "The sums over the modes are given whether or not the crystal survives to each temperature, and leave out anharmonicity, thermal expansion and the spins' part.", "An instability between the calculated wavevectors could be missed, as could a weak one to a uniform strain.", "The Debye temperature is that of a Debye spectrum with the same mean frequency, and can lie far from the usual one, which rests on the sound waves.", "Wavevectors q are in the reciprocal axes of the conventional cell.", "The remaining notes are on the crystal's structure and ground state.", "Without a U, the gap in r²SCAN+rVV10 of a compound with moments on an open d shell can be several times too narrow.", "r²SCAN+rVV10 can choose the wrong magnetic order, or give one to a crystal that really has none."], "caution": "Some of these results are doubtful; see the notes after them.", "values": {"has_imaginary_modes": null, "highest_frequency_cm-1": 978, "optical_frequencies_at_gamma_cm-1": [56, 71, 79, 100, 105, 125, 130, 166, 202, 224, 243, 267, 294, 303, 309, 315, 326, 343, 369, 378, 431, 434, 767, 807, 831, 853, 896, 920, 956, 970], "frequencies_at_zone_boundary_cm-1": {"q = (0, 1/2, 1/2)": [14, 27, 47, 65, 72, 84, 96, 122, 132, 133, 170, 186, 224, 250, 272, 293, 302, 305, 315, 335, 346, 357, 384, 413, 434, 776, 801, 838, 850, 888, 921, 961, 972], "q = (1/2, 0, 1/2)": [16, 28, 58, 62, 85, 91, 108, 121, 126, 146, 156, 203, 227, 242, 257, 279, 300, 309, 315, 323, 344, 371, 396, 415, 440, 764, 814, 832, 855, 883, 923, 950, 978], "q = (0, 0, 1/2)": [21, 33, 48, 59, 65, 74, 79, 96, 127, 152, 166, 195, 226, 239, 270, 289, 302, 309, 322, 323, 345, 364, 385, 432, 435, 761, 826, 836, 859, 880, 920, 956, 973], "q = (1/2, 0, 0)": [27, 43, 52, 64, 70, 84, 105, 118, 127, 152, 168, 192, 225, 241, 260, 281, 297, 309, 319, 324, 345, 364, 397, 416, 440, 761, 809, 833, 839, 901, 921, 951, 975], "q = (1/2, 1/2, 0)": [27, 34, 55, 66, 78, 88, 105, 124, 127, 141, 175, 178, 238, 243, 251, 281, 298, 309, 314, 335, 344, 352, 376, 432, 443, 769, 791, 848, 858, 877, 928, 953, 974], "q = (0, 1/2, 0)": [28, 41, 52, 58, 60, 89, 105, 117, 134, 144, 163, 187, 223, 253, 264, 285, 303, 307, 316, 341, 343, 368, 373, 413, 435, 776, 804, 844, 855, 883, 922, 961, 970], "q = (1/2, 1/2, 1/2)": [31, 41, 45, 53, 77, 85, 118, 121, 131, 140, 170, 192, 223, 239, 260, 282, 298, 308, 321, 337, 341, 354, 367, 433, 441, 771, 797, 831, 852, 898, 921, 953, 975]}, "dispersion_cm-1": {"(ζ, 0, 0)": {"ζ = 0": [0, 0, 0, 56, 71, 79, 100, 105, 125, 130, 166, 202, 224, 243, 267, 294, 303, 309, 315, 326, 343, 369, 378, 431, 434, 767, 807, 831, 853, 896, 920, 956, 970], "ζ = 1/4*": [17, 22, 41, 65, 81, 82, 99, 107, 122, 138, 170, 199, 222, 242, 269, 282, 302, 310, 316, 325, 344, 365, 389, 423, 438, 764, 808, 832, 847, 898, 920, 953, 973], "ζ = 1/2": [27, 43, 52, 64, 70, 84, 105, 118, 127, 152, 168, 192, 225, 241, 260, 281, 297, 309, 319, 324, 345, 364, 397, 416, 440, 761, 809, 833, 839, 901, 921, 951, 975]}, "(0, ζ, 0)": {"ζ = 0": [0, 0, 0, 56, 71, 79, 100, 105, 125, 130, 166, 202, 224, 243, 267, 294, 303, 309, 315, 326, 343, 369, 378, 431, 434, 767, 807, 831, 853, 896, 920, 956, 970], "ζ = 1/4*": [20, 27, 46, 58, 68, 85, 100, 115, 129, 136, 159, 195, 227, 242, 271, 290, 302, 310, 315, 331, 343, 369, 377, 421, 435, 771, 806, 838, 854, 890, 921, 958, 970], "ζ = 1/2": [28, 41, 52, 58, 60, 89, 105, 117, 134, 144, 163, 187, 223, 253, 264, 285, 303, 307, 316, 341, 343, 368, 373, 413, 435, 776, 804, 844, 855, 883, 922, 961, 970]}, "(0, 0, ζ)": {"ζ = 0": [0, 0, 0, 56, 71, 79, 100, 105, 125, 130, 166, 202, 224, 243, 267, 294, 303, 309, 315, 326, 343, 369, 378, 431, 434, 767, 807, 831, 853, 896, 920, 956, 970], "ζ = 1/4*": [12, 21, 35, 55, 69, 79, 87, 101, 126, 141, 168, 198, 225, 241, 271, 290, 301, 311, 317, 325, 344, 366, 382, 431, 435, 764, 819, 832, 854, 890, 920, 956, 972], "ζ = 1/2": [21, 33, 48, 59, 65, 74, 79, 96, 127, 152, 166, 195, 226, 239, 270, 289, 302, 309, 322, 323, 345, 364, 385, 432, 435, 761, 826, 836, 859, 880, 920, 956, 973]}}, "density_of_states": {"bin_width_cm-1": 50, "percent_of_modes": [8, 12, 11, 6, 6, 8, 14, 6, 6, 0, 0, 0, 0, 0, 0, 4, 6, 5, 3, 6]}, "mean_frequency_cm-1": 376, "mean_frequency_by_element_cm-1": {"Mg": 300, "Ru": 258, "O": 415}, "debye_temperature_of_the_mean_frequency_K": 721, "widest_gap_cm-1": 318, "branch_groups": [{"branches": 12, "range_cm-1": [0, 203], "kinetic_energy_percent": {"O": 62, "Ru": 32}}, {"branches": 11, "range_cm-1": [221, 397], "kinetic_energy_percent": {"O": 77, "Mg": 13}}, {"branches": 2, "range_cm-1": [413, 443], "kinetic_energy_percent": {"O": 56, "Mg": 38}}, {"branches": 1, "range_cm-1": [761, 776], "kinetic_energy_percent": {"O": 89, "Ru": 11}}, {"branches": 3, "range_cm-1": [791, 862], "kinetic_energy_percent": {"O": 90}}, {"branches": 1, "range_cm-1": [875, 901], "kinetic_energy_percent": {"O": 87, "Ru": 13}}, {"branches": 1, "range_cm-1": [919, 928], "kinetic_energy_percent": {"O": 84, "Ru": 16}}, {"branches": 1, "range_cm-1": [950, 961], "kinetic_energy_percent": {"O": 86, "Ru": 14}}, {"branches": 1, "range_cm-1": [970, 978], "kinetic_energy_percent": {"O": 82, "Ru": 18}}], "zero_point_energy_meV_per_atom": 69.9, "vibrational_free_energy_meV_per_atom": {"50 K": 69, "100 K": 66, "200 K": 52, "298 K": 30, "600 K": -72, "1000 K": -260}, "vibrational_entropy_J_per_K_mol_atoms": {"50 K": 4.0, "100 K": 9.0, "200 K": 17.8, "298 K": 24.6, "600 K": 39.1, "1000 K": 51.0}, "isochoric_heat_capacity_J_per_K_mol_atoms": {"50 K": 5.2, "100 K": 9.8, "200 K": 15.4, "298 K": 18.5, "600 K": 22.6, "1000 K": 24.0}, "isochoric_specific_heat_at_298_K_J_per_g_K": 0.575, "mean_on_site_force_constant_N_per_m": {"Mg": 152, "Ru": 940, "O": 254}, "rms_displacement_along_one_axis_at_298_K_Å": null, "rms_displacement_along_one_axis_at_0_K_Å": null, "rms_displacement_by_axis_at_298_K_Å": null}, "structure": {"cell": {"a": 5.471, "b": 5.574, "c": 6.873, "alpha": 70.9, "beta": 72.42, "gamma": 67.31}, "sites": [["Mg", "1a", 0, 0, 0], ["Ru", "1a", 0.3112, 0.2655, 0.4913], ["Ru", "1a", 0.6865, 0.6615, 0.0789], ["O", "1a", 0.0498, 0.2632, 0.7068], ["O", "1a", 0.2395, 0.1875, 0.3024], ["O", "1a", 0.3554, 0.5736, 0.4053], ["O", "1a", 0.3842, 0.8596, -0.0062], ["O", "1a", 0.5913, 1.0347, 0.5695], ["O", "1a", 0.7882, 0.7722, 0.2443], ["O", "1a", 0.773, 0.314, 0.1177], ["O", "1a", 0.9264, 0.7649, 0.8604]], "relaxed_in": "r²SCAN+rVV10", "starting_structure": "a calculated one from the Materials Project"}, "ground_state": {"method": "r²SCAN+rVV10", "program": "dft", "energy_above_hull_meV_per_atom": 245, "magnetic_order": "ferromagnetic", "kind_of_order_is_decided_in_this_method": false}, "notes_on_the_results": {"notes": ["With so small a gap the electrons are smeared by 0.15 eV, as a metal's are, which can put some of them across it.", "No mode is imaginary at the wavevectors that were calculated. Between them the interpolation dips to 8i cm⁻¹ in a few modes, which is probably its own error.", "The zone's boundary is listed only where a wave doubles the cell. The softest mode there has 60% of its kinetic energy on Ru and 38% on O. O moves furthest.", "The displacements are unsettled and may be far off, and the sums at 50 to 200 K are less sure than the rest, since they rest on the longest waves, which the interpolation makes too soft.", "A mode at Γ or on the zone's boundary is too soft, beside the calculation's noise, to be sure of its frequency or that it's real.", "The forces are those of its calculated ferromagnetic order at 0 K.", "The dispersion's lines are in the reciprocal axes of the conventional cell, and run from Γ up to the wave that doubles the primitive cell. A point with * is interpolated, which is least sure for the lowest branches, and can make a real mode imaginary. Here the interpolation may well make the lowest modes too soft. Without the LO–TO splitting, its longitudinal modes may be too low at ζ = 0, and any interpolated point is less sure.", "The remaining notes are on the crystal's structure and ground state.", "The crystal's relaxation moved far from the starting structure.", "The crystal's strongest bonds, judged by their lengths, formed layers before its relaxation, and now form a three-dimensional network.", "Started from a learned potential's guess instead, DFT relaxes the crystal into another form, with space group P1 and 13.56 Å³ per atom, which is 43 meV per atom lower.", "Another structure of this formula, one from the Materials Project in space group C2/m, lies 84 meV per atom below the crystal.", "The ground state leaves out spin–orbit coupling, which is strong on Ru, and can change or remove the moments, and with them the order and any gap."]}, "run_times": {"this_property": ["r²SCAN+rVV10 single point, 398 runs (spin-polarised): from 34 s (11 atoms, 384 k-points) to 7.8 min (22 atoms, 480 k-points) on 16 vCPUs, summing to 12 h.", "phonopy, phonon spectrum and thermal properties from given force constants (11 atoms): 2 s on 4 vCPUs (Intel Xeon).", "phonopy, phonon density of states from given force constants (11 atoms): 1 s on 4 vCPUs (Intel Xeon).", "phonopy, phonon dispersion from given force constants (11 atoms): 1 s on 4 vCPUs (Intel Xeon).", "Together these used 199 vCPU-hours."]}}